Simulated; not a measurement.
{"material": "amorphous SiO₂/largely crystalline HfO₂ with an oxide layer of 75% Gd and 25% Be", "family": "dipole layers between amorphous silica and largely crystalline hafnia", "design": {"dopant": "Be", "codopant": "Gd", "share": 75}, "added_cations_1e14_per_cm2": {"Be": 1.81, "Gd": 5.44}, "method": "Learned potentials made this structure. NEP89 quenched the two films, and PET-MAD relaxed them, and then, with every mass set to 25 u, melted the middle of the stack at 5000 K, held it at 3200 K for 4.5 ps, cooled it to 1400 K in 9 ps and then to 100 K, and relaxed it. r²SCAN in VASP at 420 eV (PAW, Γ point, dipole correction) then relaxed it for up to 12 steps, towards 0.12 eV/Å. Atoms tagged 0 stayed where the potentials put them, and those tagged 2 moved as one body. A threshold shift is the vacuum step of a blank, which is the same stack with a layer of HfO₂, less this stack's. The learned potential is poor for open 4f shells, so it melted Y in place of Gd, and only the DFT relaxation tells the two apart. There Gd is trivalent, with its 4f electrons held in the core, so their levels are left out of the gap. Our DFT code has no PAW file of Eu, Gd or Yb with 4f in the core, so VASP calculated these cells. The undoped ones are our DFT code's.", "check_against_measurements": "This method missed its check: for six elements, differences between mean shifts were 0.32 V off, where 0.25 was allowed and predicting no change gives 0.44. That supports a large change's direction, and not its size. The other quantities are unchecked. No measured shift was compared for Be. Measured with Gd alone, in other stacks: about −0.35 V from a cap of unknown dose, though +0.11 V without the gate's silicon overlayer (Caraveo-Frescas et al., Applied Physics Letters, 2012).", "limits": "There is no silicon channel, gate metal or fixed charge, and the layer was put at the interface by hand. The potentials have no explicit long-range electrostatics. PET-MAD's energies favour large dipoles more than r²SCAN's do, so it probably exaggerates differences between layers. The slab's free faces can set its gap. The melt's height is fixed by an assumed volume for each oxide, which the added thickness mostly repeats.", "note": "This is one small glass. Its step scatters from glass to glass by 0.6 to 1.2 V, depending on the layer, so only the mean of many is a prediction. A state's shares are of its weight inside VASP's PAW spheres, and another division would give other shares.", "zero_of_the_shifts": "The blank only adds HfO₂ to HfO₂, which should shift nothing, yet its vacuum step lies 0.26 ± 0.05 V from that of the stack with no layer, for an unknown cause. So the zero of these shifts is unsure by about that much, and those from the blank were mostly more negative than the measured ones.", "threshold_shift_of_all_cells_V": {"mean": -0.339, "standard_error": 0.062, "cells": 125, "mean_from_the_stack_with_no_layer": -0.072}, "r2SCAN": {"vacuum_step_hafnia_less_silica_eV": -1.025, "slab_gap_eV": 4.503, "highest_filled_state_shares": {"O": 0.94, "Si": 0.0, "Hf": 0.06, "Gd": 0.01, "Be": 0.0}, "lowest_empty_state_shares": {"O": 0.14, "Si": 0.0, "Hf": 0.84, "Gd": 0.02, "Be": 0.0}, "threshold_shift_V": 0.059, "largest_force_left_eV_per_angstrom": 0.087, "dopants": {"Be": {"effective_coordination_number": 2.95, "oxygen_bond_angstrom": 1.531, "share_of_its_oxygens_on_Si": 0.5, "share_of_its_oxygens_on_Hf": 0.17}, "Gd": {"effective_coordination_number": 4.9, "oxygen_bond_angstrom": 2.277, "share_of_its_oxygens_on_Si": 0.39, "share_of_its_oxygens_on_Hf": 0.57}}, "Si_O_Si_bridges": 43, "oxygens_on_one_Si": 10, "O_O_bonds": 0}, "HSE06_on_that_structure": {"slab_gap_eV": 5.534}, "structure_from_the_learned_potentials": {"cell_angstrom": [10.5, 10.5, 29.0], "elements": "O Si Si Si O O O Si O O O O O O O Si O O Si Si O O Si O O Si O O Si O Si O Si O Si O O O Si O O O O O Si Si O O O Si O O O O Si O O Si O O O O O Si O Si O Si Si Si O O O O Hf O O O Hf Hf O Hf O Hf Hf O O Hf O O O O Hf O O O O Hf Hf O O O Hf O O Hf O O O O Hf O Hf Hf O O Hf Hf Hf O O O O O O O O O Hf O O Hf Hf Hf Hf O O O O Hf O O O O Gd Gd Be O O O O O Gd O O O Gd O Be Gd O Gd O", "tags": "0001010110010101001110110111000101111000000100001001010101111010110001011212121111122222121211121222222211212221121212112122121111212212112221111111111111111111111", "positions_angstrom": [[7.743, 0.365, 5.726], [9.655, 6.299, 8.345], [7.18, 1.645, 6.601], [8.549, 0.184, 11.365], [1.966, 5.513, 5.928], [2.747, 4.051, 9.82], [10.245, 7.582, 7.56], [2.443, 9.113, 10.455], [1.929, 0.022, 11.089], [6.762, 8.245, 5.532], [7.498, 1.3, 8.179], [6.129, 3.849, 12.802], [8.402, 5.485, 7.694], [5.941, 9.532, 13.74], [0.429, 5.288, 8.267], [4.838, 2.949, 13.147], [3.124, 0.401, 6.953], [3.268, 7.054, 7.691], [5.298, 0.36, 14.51], [2.466, 6.639, 12.277], [8.489, 1.424, 12.326], [9.973, 4.476, 5.975], [2.295, 3.675, 11.296], [4.083, 6.696, 12.169], [5.882, 6.712, 7.519], [6.639, 6.713, 15.05], [8.31, 3.002, 14.344], [7.355, 10.36, 10.292], [1.796, 0.036, 7.823], [5.55, 1.588, 6.402], [4.544, 6.226, 8.277], [4.022, 8.904, 10.719], [3.195, 3.532, 8.369], [9.372, 6.678, 9.904], [7.494, 4.223, 13.656], [8.487, 5.042, 12.709], [7.559, 7.425, 16.148], [1.057, 1.199, 8.717], [6.973, 10.341, 8.728], [4.412, 6.795, 5.392], [4.245, 4.676, 7.895], [9.366, 8.758, 5.541], [4.045, 2.17, 8.478], [3.56, 3.042, 12.105], [7.913, 9.271, 6.121], [8.308, 4.665, 6.297], [7.144, 5.593, 5.494], [2.264, 9.379, 8.868], [1.79, 7.754, 11.212], [2.872, 6.86, 6.113], [5.365, 10.351, 8.37], [4.842, 6.493, 9.814], [7.734, 9.245, 7.77], [8.356, 9.267, 12.31], [6.051, 6.814, 5.907], [1.124, 2.517, 11.127], [7.751, 3.126, 6.271], [6.894, 8.672, 12.802], [3.711, 0.0, 14.775], [6.294, 8.034, 11.439], [7.249, 7.323, 13.626], [1.903, 3.441, 7.357], [9.96, 0.296, 10.568], [0.908, 4.65, 6.834], [1.404, 7.696, 16.069], [4.833, 7.539, 11.009], [0.64, 10.018, 6.852], [0.274, 8.526, 6.36], [4.538, 0.976, 7.52], [0.879, 1.072, 10.366], [1.712, 7.989, 5.723], [5.362, 1.426, 13.286], [8.451, 3.865, 19.813], [1.976, 5.708, 21.786], [9.517, 2.181, 19.513], [9.95, 2.212, 21.58], [8.639, 0.114, 16.086], [1.977, 9.208, 21.789], [4.334, 2.219, 19.363], [4.348, 5.747, 19.502], [3.264, 7.5, 19.623], [9.631, 5.614, 19.512], [0.366, 9.081, 17.987], [3.443, 9.207, 23.186], [6.107, 0.464, 22.085], [7.222, 2.215, 21.787], [4.695, 5.713, 21.602], [6.107, 7.462, 22.085], [2.725, 2.097, 18.089], [4.738, 0.461, 23.559], [1.138, 0.659, 16.291], [7.553, 3.964, 23.603], [9.576, 9.178, 19.536], [5.783, 3.959, 19.99], [0.524, 3.967, 19.969], [7.22, 9.214, 21.79], [3.004, 9.146, 17.694], [3.443, 2.206, 23.187], [8.7, 2.212, 23.167], [9.992, 7.462, 23.534], [7.552, 0.465, 23.602], [9.948, 5.711, 21.58], [3.442, 5.707, 23.184], [4.694, 9.212, 21.603], [0.567, 7.437, 19.945], [1.763, 0.322, 18.196], [2.295, 7.456, 23.603], [8.269, 8.984, 17.93], [2.295, 3.957, 23.602], [4.738, 7.458, 23.56], [0.863, 0.457, 22.068], [5.676, 5.706, 17.915], [1.7, 7.385, 18.222], [0.863, 3.957, 22.065], [3.232, 4.034, 19.624], [2.294, 0.457, 23.608], [6.961, 3.971, 18.353], [8.7, 5.711, 23.167], [1.711, 3.967, 18.17], [3.041, 5.785, 17.764], [9.993, 3.959, 23.535], [8.522, 7.382, 19.769], [9.99, 0.462, 23.535], [4.738, 3.961, 23.561], [5.807, 7.44, 19.937], [4.696, 2.214, 21.604], [5.793, 0.636, 19.384], [5.75, 8.994, 17.813], [4.466, 9.21, 19.369], [0.474, 5.712, 17.995], [1.978, 2.206, 21.789], [7.079, 7.336, 18.272], [0.862, 7.458, 22.065], [8.699, 9.212, 23.167], [7.108, 0.222, 17.634], [7.222, 5.712, 21.788], [7.916, 2.266, 17.718], [5.198, 3.091, 17.639], [7.553, 7.462, 23.602], [6.107, 3.963, 22.086], [9.948, 9.212, 21.58], [3.302, 0.328, 19.671], [0.529, 0.482, 19.853], [8.191, 5.568, 18.003], [9.573, 8.694, 16.051], [4.298, 4.661, 16.233], [0.977, 7.251, 14.64], [0.112, 2.57, 17.891], [2.248, 7.101, 13.8], [8.498, 0.426, 19.433], [10.11, 7.551, 14.099], [0.179, 2.077, 14.07], [9.286, 6.853, 12.068], [5.034, 6.884, 15.314], [1.848, 5.128, 11.991], [6.859, 5.089, 14.95], [3.446, 8.464, 15.574], [2.163, 3.794, 16.183], [9.304, 2.206, 13.354], [9.573, 1.988, 16.032], [6.003, 0.616, 15.919], [2.189, 1.969, 14.939], [4.15, 3.292, 14.556]]}, "structure_after_r2SCAN": {"cell_angstrom": [10.5, 10.5, 29.0], "elements": "O Si Si Si O O O Si O O O O O O O Si O O Si Si O O Si O O Si O O Si O Si O Si O Si O O O Si O O O O O Si Si O O O Si O O O O Si O O Si O O O O O Si O Si O Si Si Si O O O O Hf O O O Hf Hf O Hf O Hf Hf O O Hf O O O O Hf O O O O Hf Hf O O O Hf O O Hf O O O O Hf O Hf Hf O O Hf Hf Hf O O O O O O O O O Hf O O Hf Hf Hf Hf O O O O Hf O O O O Gd Gd Be O O O O O Gd O O O Gd O Be Gd O Gd O", "tags": "0001010110010101001110110111000101111000000100001001010101111010110001011212121111122222121211121222222211212221121212112122121111212212112221111111111111111111111", "positions_angstrom": [[7.743, 0.365, 5.726], [9.655, 6.299, 8.345], [7.18, 1.645, 6.601], [8.423, 0.167, 11.377], [1.966, 5.513, 5.928], [2.69, 4.038, 9.8], [10.245, 7.582, 7.56], [2.391, 9.143, 10.464], [1.853, 0.055, 11.077], [6.762, 8.245, 5.532], [7.498, 1.3, 8.179], [5.748, 3.69, 12.728], [8.402, 5.485, 7.694], [5.608, 9.411, 13.739], [0.429, 5.288, 8.267], [4.479, 2.778, 13.105], [3.124, 0.401, 6.953], [3.268, 7.054, 7.691], [4.879, 0.22, 14.45], [2.288, 6.642, 12.226], [8.244, 1.509, 12.158], [9.973, 4.476, 5.975], [2.082, 3.674, 11.222], [3.916, 6.693, 12.161], [5.882, 6.712, 7.519], [6.255, 6.57, 14.977], [7.935, 2.9, 14.262], [7.297, 10.262, 10.279], [1.796, 0.036, 7.823], [5.55, 1.588, 6.402], [4.544, 6.226, 8.277], [3.967, 8.926, 10.765], [3.195, 3.532, 8.369], [9.32, 6.661, 9.882], [7.106, 4.094, 13.554], [8.081, 4.908, 12.586], [7.132, 7.205, 16.149], [1.057, 1.199, 8.717], [6.973, 10.341, 8.728], [4.412, 6.795, 5.392], [4.245, 4.676, 7.895], [9.366, 8.758, 5.541], [4.045, 2.17, 8.478], [3.238, 2.925, 12.064], [7.913, 9.271, 6.121], [8.308, 4.665, 6.297], [7.144, 5.593, 5.494], [2.264, 9.379, 8.868], [1.713, 7.788, 11.158], [2.872, 6.86, 6.113], [5.365, 10.351, 8.37], [4.791, 6.498, 9.818], [7.734, 9.245, 7.77], [8.136, 9.342, 12.434], [6.051, 6.814, 5.907], [0.883, 2.558, 11.021], [7.751, 3.126, 6.271], [6.687, 8.666, 12.849], [3.298, -0.172, 14.667], [6.216, 7.968, 11.453], [6.992, 7.291, 13.666], [1.903, 3.441, 7.357], [9.868, 0.248, 10.617], [0.908, 4.65, 6.834], [1.009, 7.485, 16.021], [4.726, 7.524, 11.028], [0.64, 10.018, 6.852], [0.274, 8.526, 6.36], [4.538, 0.976, 7.52], [0.763, 1.062, 10.35], [1.712, 7.989, 5.723], [5.009, 1.256, 13.209], [7.89, 3.647, 19.729], [1.365, 5.483, 21.671], [8.949, 1.968, 19.415], [9.338, 1.988, 21.465], [8.095, -0.116, 16.017], [1.366, 8.984, 21.674], [3.766, 2.009, 19.25], [3.783, 5.542, 19.411], [2.698, 7.293, 19.536], [9.078, 5.4, 19.41], [-0.19, 8.857, 17.903], [2.832, 8.982, 23.072], [5.496, 0.24, 21.97], [6.611, 1.991, 21.672], [4.084, 5.489, 21.487], [5.496, 7.237, 21.97], [2.207, 1.87, 17.928], [4.127, 0.236, 23.444], [0.598, 0.385, 16.187], [6.942, 3.74, 23.488], [9.006, 8.96, 19.44], [5.204, 3.736, 19.895], [-0.051, 3.75, 19.853], [6.609, 8.989, 21.675], [2.438, 8.982, 17.677], [2.832, 1.982, 23.072], [8.088, 1.988, 23.052], [9.381, 7.238, 23.419], [6.94, 0.24, 23.487], [9.337, 5.487, 21.464], [2.831, 5.483, 23.069], [4.083, 8.988, 21.488], [-0.016, 7.213, 19.839], [1.187, 0.135, 18.125], [1.684, 7.232, 23.488], [7.678, 8.8, 17.888], [1.684, 3.733, 23.487], [4.127, 7.234, 23.445], [0.252, 0.233, 21.952], [5.137, 5.494, 17.854], [1.159, 7.17, 18.141], [0.252, 3.733, 21.95], [2.668, 3.802, 19.506], [1.683, 0.232, 23.492], [6.418, 3.752, 18.295], [8.088, 5.487, 23.052], [1.172, 3.75, 18.073], [2.498, 5.582, 17.716], [9.382, 3.734, 23.42], [7.959, 7.163, 19.672], [9.379, 0.237, 23.42], [4.127, 3.736, 23.446], [5.223, 7.235, 19.834], [4.085, 1.99, 21.489], [5.216, 0.394, 19.294], [5.147, 8.76, 17.676], [3.882, 9.017, 19.274], [-0.066, 5.494, 17.902], [1.366, 1.981, 21.674], [6.53, 7.125, 18.204], [0.251, 7.234, 21.95], [8.088, 8.987, 23.052], [6.573, 0.017, 17.584], [6.611, 5.488, 21.673], [7.4, 2.057, 17.66], [4.67, 2.887, 17.56], [6.942, 7.237, 23.486], [5.496, 3.738, 21.97], [9.337, 8.987, 21.465], [2.722, 0.147, 19.589], [-0.055, 0.255, 19.764], [7.631, 5.347, 17.941], [9.106, 8.481, 15.961], [3.802, 4.513, 16.152], [0.665, 7.128, 14.562], [-0.372, 2.283, 17.827], [1.972, 7.046, 13.75], [7.933, 0.22, 19.35], [9.807, 7.374, 13.988], [-0.188, 1.971, 13.983], [8.9, 6.749, 12.019], [4.656, 6.729, 15.222], [1.676, 5.136, 11.899], [6.479, 4.966, 14.824], [3.106, 8.327, 15.603], [1.67, 3.636, 16.103], [8.99, 2.215, 13.261], [9.092, 1.748, 15.924], [5.503, 0.492, 15.892], [1.775, 1.759, 14.923], [3.783, 3.065, 14.521]]}, "run_times": ["melt and quench of 2 cells with the learned potential PET-MAD, 64 runs (163 atoms): 2,070 to 7,181 s each on 4 vCPUs (AMD EPYC, Intel Xeon).", "r²SCAN relaxation in VASP, 127 runs (163 atoms): 736 to 7,932 s each on 16 vCPUs (AMD EPYC, Intel Xeon).", "HSE06 single point in VASP, 4 runs (163 atoms): 1,262 to 3,246 s each on 16 vCPUs (AMD EPYC)."]}